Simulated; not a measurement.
{"formula": "ScTaSbO6", "space_group": "P4_2nm", "property": "Bader charges", "method": {"name": "r²SCAN, with Bader's analysis of the density", "program": "our DFT code", "known_error": "In our tests on over 100 crystals, our DFT code's and VASP's mean charges of an element differed by 0.01 e in the median, and by about 0.3 e at most, in perchlorates, where our DFT code's match a calculation with all the electrons."}, "notes": ["A Bader charge is not an oxidation state: in a salt it's usually smaller, and in an alloy it also counts how the atoms share the space.", "Our own script averages the atoms' charges, and gives any maximum of the density on a bond between two like atoms of a non-metal or metalloid to those atoms.", "Electrons between the atoms, as in an electride, count as an atom's unless the density has a maximum there.", "The values leave out spin–orbit coupling."], "caution": "The crystal's structure or ground state is in some doubt; see the notes after the results.", "structure": {"cell": {"a": 4.777, "c": 9.59}, "sites": [["Sc", "2a", 0, 0, 0], ["Ta", "2a", 0, 0, 0.3326], ["Sb", "2a", 0, 0, 0.6673], ["O", "4c", 0.193, 0.193, 0.1708], ["O", "4c", 0.1906, 0.1906, 0.4894], ["O", "4c", 0.2031, 0.2031, 0.8297]], "relaxed_in": "r²SCAN", "starting_structure": "a calculated one from the Alexandria database"}, "values": {"mean_charges_e": {"Sc": 2.14, "Ta": 2.96, "Sb": 2.64, "O": -1.29}, "mean_basin_volumes_Å3": {"Sc": 8.4, "Ta": 9.4, "Sb": 11.3, "O": 13.4}}, "ground_state": {"method": "r²SCAN", "program": "our DFT code", "energy_above_hull_meV_per_atom": 125, "magnetic_order": "none"}, "notes_on_the_results": {"notes": ["The remaining notes are on the crystal's structure and ground state.", "By the formula's charges, its Sb has a partly filled s shell, so in the real crystal those ions may split into two valences and open a gap. In our tests BaBiO₃, SrBiO₃ and BiO₂ were metals with one Bi site, but had gaps in lower forms with two."]}, "run_times": {"this_property": ["Our DFT code, r²SCAN single point with Bader charges (18 atoms, 432 k-points): 44 s on 4 vCPUs (AMD EPYC)."]}}